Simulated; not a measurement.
{"material": "amorphous MgAl₂O₄", "defect": "Hf in place of Al", "method": "These results are calculated by density functional theory, in the hybrid HSE06 unless a key names another functional. The film is modelled by 6 periodic cells, with no surface, which were chosen from 8 for a low energy and a wide gap. First the learned potential PET-MAD-S 1.6 quenched them from the melt at about 60 K/ps, with springs to keep hot anions from pairing. r²SCAN then aged each by keeping whichever of over 100 local disturbances lowered it, and r²SCAN+rVV10 relaxed it to zero stress. Plain r²SCAN then relaxed its atoms once more. Each site is a random Al atom of a cell. The film only relaxes about the defect, and isn't melted or annealed with it, so an impurity that was there during growth may be bonded otherwise. Our plane-wave PAW DFT code relaxed each charge at fixed volume and spin, first in r²SCAN (500 eV) from distorted starts and from the neighbouring charges' structures, and then in HSE06 (450 eV) from the best of those, at the k-point (¼, ¼, ¼), with Γ too for the band edges. Spin–orbit coupling and zero-point motion are left out. Charged cells have Kumagai and Oba's correction, and vertical levels that of Gake et al., both in our own code, with the film's dielectric constants from perturbation theory in r²SCAN, at Γ in one to three of its cells.", "known_error": "In our tests, mostly on vacancies, H and main-group guests in oxides and nitrides, a site's thermodynamic level in HSE06 moved by 0.05 eV in VASP at the same structures (root mean square), by 0.2 in a cell four times as large, and by 0.2 with 60% more starts, which moved a mean of six sites by 0.1. Most hardly moved, and a few by 1 eV or more. Those starts moved HSE06's vertical levels by 0.4 eV, and formation energies in both HSE06 and r²SCAN by 0.2, apart from two sites in Si₃N₄. Where we compared them, HSE06's gaps of such cells lay from about 1.5 eV under measured ones (SiO₂ and AlN) to about 1 over (Nb₂O₅), so whether a level near an edge is in a real film's gap isn't settled.", "check_against_measurements": "In HSE06, eleven vertical levels in amorphous oxides were 0.9 eV from measured absorption, photoemission and detrapping energies (root mean square), which misses our bar of 0.6, though an absorption also has the attraction that these leave out. The error in a change was 1.2 eV, against 2.1 for predicting none. HSE06's thermodynamic levels in two silicate glasses failed against redox potentials in melts: under 80% of pairs were in order, and changes were worse than predicting none. A melt compensates each charge and these cells don't, and the errors follow the defect's charge, by about 1 eV for each unit.", "definitions": "A level is the Fermi level at which two relaxed charges are equal in energy, whatever barrier lies between them. A vertical level keeps the atoms of its first charge, and has no attraction between electron and hole. Each method's edges are its own highest filled and lowest empty levels of the same cell with nothing added. They can be tail states, and they and the film's own traps can lie on the miscoordinated atoms that a fast quench leaves. U is the level at which a charge gains an electron less that at which it loses one. It is given only at sites where every carrier is on or beside the defect, and the spin on the Hf changes in both steps with no bond between anions made or broken, so its mean needn't be the difference of the mean levels. A carrier counts as spread if under about half of it lies in a sphere of 15 atoms' volume. So small a cell can't hold a shallow, hydrogen-like state. A state with no unpaired electron is spin-restricted. Each method has its own state of each charge, which is the lowest that it found, except that one with a spread carrier has to be 0.7 eV lower to count, and one with a carrier trapped elsewhere 0.5 eV. Charges that weren't tried can be lower, as the film itself can trap further carriers. A bond is any contact within 0.45 Å of the covalent radii's sum that no third atom bridges at over 80°. Formation energies have the Fermi level at the method's own valence edge, and exchange atoms with hcp Hf and fcc Al. They leave out what the glass itself gained, where undoing the defect shows a gain. If the Hf held all the change, its formal valence would be the charge plus 3. An atom's spin or share is that in its Voronoi cell.", "charges_tried": ["+1", "0", "−1"], "site": "2 of 6", "place_angstrom": [5.17, 1.2, 8.77], "bonds_of_the_Al_that_was_there_in_r2scan": "O at 1.79, O at 1.88, O at 1.92, O at 1.95, O at 1.97, O at 2.23 Å", "the_host_cells_atoms_by_number_of_bonds_in_r2scan": {"Al": {"4": 19, "5": 10, "6": 1}, "Mg": {"4": 4, "5": 9, "6": 2}, "O": {"3": 37, "4": 21, "5": 2}}, "structure_before_relaxing_made_from_the_r2scan_host": {"lattice_angstrom": [[10.56, -0.087, -0.079], [-0.087, 10.398, -0.064], [-0.079, -0.064, 10.537]], "positions_angstrom": {"Al1": [5.94, 4.64, 3.95], "Al2": [5.95, 8.76, 10.22], "Al3": [5.32, 10.09, 2.38], "Al4": [1.57, 4.06, 5.1], "Al5": [8.89, 0.0, 6.68], "Al6": [9.71, 3.0, 6.85], "Al7": [7.87, 10.24, 4.1], "Al8": [3.29, 1.62, 6.0], "Al9": [7.21, 6.09, 9.44], "Al10": [3.18, 3.06, 10.16], "Al11": [3.85, 9.22, 8.39], "Al12": [7.29, 5.31, 6.71], "Al13": [7.19, 7.39, 4.43], "Al14": [5.62, 9.8, 5.71], "Al15": [7.66, 0.69, 9.35], "Al16": [1.58, 4.3, 8.34], "Al17": [3.23, 5.03, 2.87], "Al18": [1.91, 7.24, 1.39], "Al19": [8.94, 4.17, 0.92], "Al20": [9.5, 0.74, 1.58], "Al21": [7.02, 2.3, 2.41], "Al22": [2.99, 9.63, 4.07], "Al23": [2.11, 7.1, 7.51], "Al24": [0.29, 9.25, 0.01], "Al25": [0.28, 5.65, 2.69], "Al26": [8.62, 8.23, 8.34], "Al27": [1.85, 6.88, 4.58], "Al28": [1.07, 2.92, 1.7], "Al29": [1.96, 0.83, 8.61], "Mg30": [10.23, 6.02, 9.62], "Mg31": [6.69, 2.31, 6.57], "Mg32": [3.83, 2.1, 2.9], "Mg33": [4.25, 4.38, 7.03], "Mg34": [10.3, 2.08, 9.4], "Mg35": [4.41, 6.1, 9.24], "Mg36": [8.94, 4.28, 4.41], "Mg37": [4.57, 6.79, 5.51], "Mg38": [6.35, 3.65, 9.91], "Mg39": [0.56, 1.37, 4.51], "Mg40": [9.75, 6.82, 6.17], "Mg41": [5.39, 6.77, 1.65], "Mg42": [0.98, 9.42, 6.35], "Mg43": [2.75, 0.15, 0.73], "Mg44": [10.33, 8.89, 3.32], "O45": [0.87, 0.31, 9.89], "O46": [1.13, 6.06, 8.43], "O47": [6.85, 2.01, 8.51], "O48": [5.71, 8.7, 1.39], "O49": [0.41, 5.51, 4.59], "O50": [5.92, 5.77, 0.06], "O51": [4.77, 2.57, 9.85], "O52": [8.52, 5.19, 10.15], "O53": [1.61, 4.31, 2.65], "O54": [6.11, 6.34, 3.42], "O55": [0.61, 6.15, 0.96], "O56": [1.29, 9.89, 4.38], "O57": [5.68, 4.97, 5.69], "O58": [5.03, 10.1, 7.43], "O59": [9.62, 1.39, 7.53], "O60": [6.12, 9.73, 3.87], "O61": [10.45, 3.32, 0.46], "O62": [2.68, 2.33, 1.16], "O63": [8.12, 0.9, 2.69], "O64": [4.63, 2.36, 6.94], "O65": [4.52, 8.06, 9.48], "O66": [2.53, 2.45, 4.56], "O67": [10.39, 3.8, 8.21], "O68": [9.96, 8.0, 9.45], "O69": [9.0, 1.08, -0.07], "O70": [9.61, 8.75, 6.77], "O71": [0.25, 1.66, 2.55], "O72": [1.13, 7.42, 6.07], "O73": [-0.03, 3.13, 5.34], "O74": [9.53, 0.26, 4.97], "O75": [7.96, 9.85, 8.13], "O76": [8.36, 6.48, 7.75], "O77": [3.07, 4.66, 9.46], "O78": [8.13, 3.71, 6.42], "O79": [8.14, 6.05, 5.21], "O80": [3.52, 0.34, 9.36], "O81": [7.22, 0.48, 5.85], "O82": [3.3, 7.98, 4.54], "O83": [6.11, 8.03, 5.73], "O84": [5.53, 1.43, 2.25], "O85": [2.94, 5.44, 4.57], "O86": [2.28, 4.03, 6.73], "O87": [1.94, 0.85, 6.87], "O88": [2.26, 8.82, 7.86], "O89": [4.11, 0.25, 5.17], "O90": [1.86, 2.53, 9.07], "O91": [3.5, 10.23, 2.47], "O92": [10.05, 9.51, 1.48], "O93": [7.49, 3.19, 0.99], "O94": [1.05, 7.36, 3.04], "O95": [9.29, 4.79, 2.52], "O96": [6.24, 5.06, 8.22], "O97": [1.91, 8.72, 0.55], "O98": [3.41, 6.4, 1.8], "O99": [7.15, 3.38, 3.81], "O100": [6.13, 0.09, 10.0], "O101": [7.28, 7.84, 9.6], "O102": [3.73, 6.42, 7.29], "O103": [4.6, 3.99, 2.98], "O104": [8.44, 8.5, 3.86], "Hf105": [5.17, 1.2, 8.77]}}, "gap_in_hse06_ev": 5.35, "gap_in_r2scan_ev": 4.29, "levels": [{"charges": "+1/0", "above_valence_edge_in_hse06_ev": 5.01, "below_conduction_edge_in_hse06_ev": 0.34, "above_valence_edge_in_r2scan_ev": 4.13}, {"charges": "0/−1", "above_valence_edge_in_hse06_ev": 4.35, "below_conduction_edge_in_hse06_ev": 1.0, "above_valence_edge_in_r2scan_ev": 3.58, "notes_on_hse06": ["Here a carrier lies mainly on the film's atoms beyond the defect's first neighbours at charge −1, in a trap that the film has anyway or that the defect made."]}, {"charges": "+1/−1", "above_valence_edge_in_hse06_ev": 4.68, "below_conduction_edge_in_hse06_ev": 0.67, "above_valence_edge_in_r2scan_ev": 3.86, "notes_on_hse06": ["Here a carrier lies mainly on the film's atoms beyond the defect's first neighbours at charge −1, in a trap that the film has anyway or that the defect made."]}], "vertical_levels": [{"from_charge": "0", "to_charge": "+1", "above_valence_edge_in_hse06_ev": 3.06, "below_conduction_edge_in_hse06_ev": 2.28}], "states_in_hse06": [{"charge": "+1", "unpaired_electrons": 0, "lowest_of_the_charges_tried_at_fermi_levels": "below 4.68 eV", "formation_energy_in_r2scan_ev": -3.22, "correction_included_in_hse06_ev": 0.5, "bonds_of_the_added_Hf": "O at 1.98, O at 1.98, O at 2.11, O at 2.13, O at 2.15, O at 2.17 Å", "unpaired_electrons_tried_in_either_method": [0], "starts": {"HSE06": 1, "r²SCAN": 8}, "largest_force_ev_per_angstrom": 0.036, "relaxed_positions_of_atoms_that_moved_over_0.15_angstrom": {"Mg31": [6.72, 2.46, 5.94], "Mg38": [6.4, 3.75, 10.03], "O46": [1.01, 6.03, 8.3], "O47": [7.02, 2.13, 8.6], "O51": [4.73, 2.74, 9.85], "O58": [4.9, 9.95, 7.32], "O64": [4.7, 2.38, 6.77], "O99": [7.06, 3.25, 3.96], "Hf105": [5.22, 1.31, 8.56]}}, {"charge": "0", "unpaired_electrons": 1, "carriers": "on or beside the defect", "formation_energy_in_r2scan_ev": 0.92, "bonds_of_the_added_Hf": "O at 2.00, O at 2.06, O at 2.12, O at 2.15, O at 2.16, O at 2.21 Å", "atoms_with_most_spin": [{"atom": "Hf105", "spin": 0.32}, {"atom": "Al8", "spin": 0.13, "from_the_added_atom_angstrom": 3.1, "bonds": "O at 1.82, O at 1.84, O at 1.85, O at 1.87 Å"}, {"atom": "Al29", "spin": 0.13, "from_the_added_atom_angstrom": 3.0, "bonds": "O at 1.77, O at 1.78, O at 1.79, O at 1.84 Å"}], "other_minima": [{"uncorrected_energy_over_this_in_hse06_ev": -0.25, "unpaired_electrons": 1, "carriers": "some trapped elsewhere in the film"}], "unpaired_electrons_tried_in_either_method": [1], "starts": {"HSE06": 2, "r²SCAN": 9}, "largest_force_ev_per_angstrom": 0.018, "relaxed_positions_of_atoms_that_moved_over_0.15_angstrom": {"Mg31": [6.82, 2.38, 6.38], "Mg33": [4.26, 4.42, 6.84], "O47": [6.93, 2.14, 8.47], "O51": [4.74, 2.71, 9.93], "O58": [4.93, 9.89, 7.37], "O64": [4.81, 2.45, 6.68], "O80": [3.49, 0.16, 9.51], "O87": [1.77, 0.85, 6.84], "Hf105": [5.04, 1.29, 8.55]}}, {"charge": "−1", "unpaired_electrons": 0, "carriers": "some trapped elsewhere in the film", "lowest_of_the_charges_tried_at_fermi_levels": "above 4.68 eV", "formation_energy_in_r2scan_ev": 4.5, "correction_included_in_hse06_ev": -0.04, "bonds_of_the_added_Hf": "O at 1.96, O at 2.01, O at 2.10, O at 2.12, O at 2.14, O at 2.15 Å", "shortest_new_or_shortened_unbridged_contacts_between_the_films_cations": ["Al10–Al17 at 2.54 Å"], "trapped_pairs": [{"what": "a pair of electrons", "mainly_on": [{"atom": "Al17", "share": 0.29, "from_the_added_atom_angstrom": 5.5, "bonds": "O at 1.77, O at 1.79, O at 1.90, Al at 2.54 Å"}, {"atom": "Al10", "share": 0.29, "from_the_added_atom_angstrom": 3.3, "bonds": "O at 1.76, O at 1.85, O at 1.87, O at 2.17, Al at 2.54 Å"}]}], "other_minima": [{"uncorrected_energy_over_this_in_hse06_ev": 0.67, "unpaired_electrons": 0, "carriers": "on or beside the defect"}, {"uncorrected_energy_over_this_in_hse06_ev": 0.87, "unpaired_electrons": 2}, {"uncorrected_energy_over_this_in_hse06_ev": 1.77, "unpaired_electrons": 2}], "unpaired_electrons_tried_in_either_method": [0, 2], "starts": {"HSE06": 5, "r²SCAN": 17}, "largest_force_ev_per_angstrom": 0.025, "relaxed_positions_of_atoms_that_moved_over_0.15_angstrom": {"Al4": [1.66, 4.06, 4.91], "Al8": [3.16, 1.76, 6.01], "Al10": [3.22, 3.37, 10.36], "Al11": [3.79, 9.08, 8.44], "Al15": [7.8, 0.72, 9.23], "Al16": [1.72, 4.13, 8.23], "Al17": [3.24, 4.77, 1.99], "Mg30": [10.38, 5.97, 9.66], "Mg31": [6.75, 2.4, 6.34], "Mg35": [4.57, 6.09, 9.11], "Mg38": [6.3, 3.8, 10.1], "O46": [1.28, 5.88, 8.47], "O47": [6.96, 2.08, 8.43], "O51": [4.78, 2.59, 10.09], "O58": [4.9, 9.93, 7.39], "O62": [2.57, 2.02, 1.31], "O66": [2.45, 2.35, 4.46], "O67": [10.52, 3.69, 8.14], "O71": [0.08, 1.71, 2.56], "O77": [3.45, 4.48, 8.9], "O80": [3.48, 0.2, 9.47], "O85": [2.93, 5.43, 4.79], "O86": [2.33, 3.65, 6.6], "O88": [2.18, 8.72, 7.97], "O90": [1.97, 2.56, 9.24], "O91": [3.52, 10.07, 2.51], "O100": [6.27, 0.08, 9.92], "Hf105": [5.12, 1.3, 8.66]}}]}